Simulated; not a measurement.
{"formula": "Li2CO3", "space_group": "C2/c", "property": "electric field gradients and quadrupole couplings", "method": {"name": "r²SCAN", "program": "dft", "known_error": "In our tests on 74 crystals, 83 quadrupole couplings of various elements lay typically 10% from the measured ones, and within 25% four times in five, though small ones can be far off."}, "notes": ["The gradients are for atoms at rest. Vzz is the tensor's principal value of largest size. A coupling is the size of eQVzz/h, for the isotope's tabulated quadrupole moment Q (Stone, IAEA, INDC(NDS)-0833, 2021). A site's number counts its element's sites in the structure's order.", "The remaining notes are on the crystal's structure and ground state.", "The gap in r²SCAN is typically 20 to 30% too narrow, by our tests."], "caution": "Some of these results are doubtful; see the notes after them.", "structure": {"cell": {"a": 8.313, "b": 4.971, "c": 6.127, "beta": 114.12}, "sites": [["Li", "8f", 0.1971, 0.0523, 0.3368], ["C", "4e", 0, 0.5659, 0.25], ["O", "4e", 0, 0.8219, 0.25], ["O", "8f", 0.1467, 0.4352, 0.3135]], "relaxed_in": "r²SCAN", "starting_structure": "a measured one from the Crystallography Open Database"}, "values": {"sites": {"Li": {"Vzz_1e21_V_per_m2": 0.075, "asymmetry": 0.9, "Vzz_axis": "at 81° to its shortest bond (to O)", "isotope": "7Li", "quadrupole_coupling_size_MHz": 0.073, "highest_NQR_line_MHz": 0.041}, "C": {"Vzz_1e21_V_per_m2": 3.16, "asymmetry": 0.13}, "O1": {"Vzz_1e21_V_per_m2": -12.3, "asymmetry": 0.95, "isotope": "17O", "quadrupole_coupling_size_MHz": 7.63, "highest_NQR_line_MHz": 2.04}, "O2": {"Vzz_1e21_V_per_m2": 12.7, "asymmetry": 0.89, "isotope": "17O", "quadrupole_coupling_size_MHz": 7.88, "highest_NQR_line_MHz": 2.12}}}, "ground_state": {"method": "r²SCAN", "program": "dft", "energy_above_hull_meV_per_atom": 0, "magnetic_order": "none"}, "notes_on_the_results": {"notes": ["Where the asymmetry is near 1, Vzz's sign and axis say little.", "The remaining notes are on the crystal's structure and ground state.", "Learned potentials relaxed some other structures of this formula and put them higher, and DFT didn't calculate them, so one may still be lower."]}, "run_times": {"this_property": ["r²SCAN single point with electric field gradients (12 atoms, 320 k-points): 9 s on 4 vCPUs (Intel Xeon)."]}}